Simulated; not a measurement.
{"formula": "Mg3Ag4Ge", "space_group": "I4/mmm", "property": "plasma frequency and Fermi velocity", "method": {"name": "r²SCAN", "program": "The DFT code and BoltzTraP2 26.3.1", "known_error": "In our tests on 28 metals, its plasma frequencies missed the measured ones by 13% in the median and were mostly too high, most of all in the magnets Fe and FeSn, at 1.7 and 2.6 times the measured."}, "notes": ["BoltzTraP2 interpolated the bands from 330 irreducible k-points. The sums over the Fermi surface are at 300 K, without spin–orbit coupling. The plasma frequency is Drude's, unscreened. All electrons are taken to have one mean free path λ, which isn't calculated. Correlations that make electrons heavier are left out."], "values": {"plasma_frequency_eV": 5.98, "rms_fermi_velocity_1e5_m_per_s": 10.5, "resistivity_times_mean_free_path_1e-16_ohm_m2": 15.3}, "structure": {"cell": {"a": 4.426, "c": 14.512}, "sites": [["Mg", "2a", 0, 0, 0], ["Mg", "4e", 0, 0, 0.2498], ["Ag", "8g", 0, 0.5, 0.1252], ["Ge", "2b", 0, 0, 0.5]], "relaxed_in": "r²SCAN", "starting_structure": "a calculated one from the Alexandria database"}, "ground_state": {"method": "r²SCAN", "program": "dft", "energy_above_hull_meV_per_atom": 101, "magnetic_order": "none"}, "notes_on_the_results": {"notes": ["On their own k-mesh, these sums have 0.22 states per eV and atom at the Fermi level.", "The resistivity times λ is 15.1 × 10⁻¹⁶ Ω m² in the ab plane and 15.6 along c, with a harmonic mean of 15.3."]}, "run_times": {"this_property": ["r²SCAN single point with band energies, 2 runs (8 atoms, 400 k-points): 15 s (bands at 60 k-points) and 18 s (bands at 161 k-points) on 4 vCPUs (AMD EPYC).", "r²SCAN single point with band energies, 3 runs (8 atoms, 400 k-points): from 10 s (bands at 330 k-points) to 13 s (bands at 320 k-points) on 16 vCPUs (AMD EPYC), summing to 34 s.", "BoltzTraP2, band interpolation and Boltzmann transport, 3 runs (8 atoms, 5 bands): from 8 s (330 irreducible k-points) to 9 s (161 irreducible k-points) on 4 vCPUs (AMD EPYC), summing to 26 s.", "Together these used 13 vCPU-minutes."]}}